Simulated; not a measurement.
{"formula": "Zn2NiV3O8", "space_group": "C2", "property": "electric field gradients and quadrupole couplings", "method": {"name": "r²SCAN+U (U = 2.4 eV on Ni and 1 eV on V)", "program": "our DFT code", "known_error": "In our tests on 74 crystals, none a known magnet or with a U, 83 quadrupole couplings lay typically 10% from the measured ones, but small ones can be far off, and in four salts with nearly degenerate d orbitals Fe's Mössbauer splittings were mostly 1.6 to 3 times too large."}, "notes": ["The gradients are for atoms at rest. Vzz is the tensor's principal value of largest size. A coupling is the size of eQVzz/h, for the isotope's tabulated quadrupole moment Q (Stone, IAEA, INDC(NDS)-0833, 2021). A site's number counts its element's sites in the structure's order.", "The gradient at Ni is less sure than the known error says. In our repeats of gradients over 0.3 × 10²¹ V/m² that passed our other checks, our DFT code's and VASP's sizes differed by over a quarter at 17 of 48 sites of Ni and 12 of 44 of Ir, against 4% of all others.", "The gradients are those of the magnetic state, whose order, uneven filling of the orbitals or slight distortion can give a site a gradient or an asymmetry that the structure's symmetry forbids. Where it makes a site's atoms differ, the largest is given. An NQR line leaves out the hyperfine field of that order, which would split it.", "The remaining notes are on the crystal's structure and ground state.", "The crystal's structure is within 0.1 Å of space group C2/m.", "In our tests on oxides, the gap in r²SCAN with a U missed measured ones by 0.5 eV on average, and was about as often too wide as too narrow.", "r²SCAN+U can choose the wrong magnetic order, or give one to a crystal that really has none.", "With a U, an order of the d orbitals can distort a crystal far more than it really does."], "caution": "Some of these results are doubtful; see the notes after them.", "values": {"sites": {"Zn": {"Vzz_1e21_V_per_m2": 1.27, "asymmetry": 0.29, "isotope": "67Zn", "quadrupole_coupling_size_MHz": 3.74, "highest_NQR_line_MHz": 1.1}, "Ni": {"Vzz_1e21_V_per_m2": -1.16, "asymmetry": 0.19, "isotope": "61Ni", "quadrupole_coupling_size_MHz": 4.54, "highest_NQR_line_MHz": 2.28}, "V1": {"Vzz_1e21_V_per_m2": -7.94, "asymmetry": 0.94, "Vzz_axis": "at 58° to its shortest bond (to O)", "isotope": "51V", "quadrupole_coupling_size_MHz": 9.99, "highest_NQR_line_MHz": 1.94}, "V2": {"Vzz_1e21_V_per_m2": -5.83, "asymmetry": 0.54, "Vzz_axis": "at 73° to its shortest bond (to O)", "isotope": "51V", "quadrupole_coupling_size_MHz": 7.33, "highest_NQR_line_MHz": 1.52}, "O1": {"Vzz_1e21_V_per_m2": 1.69, "asymmetry": 0.2, "isotope": "17O", "quadrupole_coupling_size_MHz": 1.05, "highest_NQR_line_MHz": 0.312}, "O2": {"Vzz_1e21_V_per_m2": 2.17, "asymmetry": 0.28, "isotope": "17O", "quadrupole_coupling_size_MHz": 1.34, "highest_NQR_line_MHz": 0.396}, "O3": {"Vzz_1e21_V_per_m2": 2.32, "asymmetry": 0.29, "isotope": "17O", "quadrupole_coupling_size_MHz": 1.44, "highest_NQR_line_MHz": 0.424}, "O4": {"Vzz_1e21_V_per_m2": -2.17, "asymmetry": 0.92, "isotope": "17O", "quadrupole_coupling_size_MHz": 1.34, "highest_NQR_line_MHz": 0.36}}}, "structure": {"cell": {"a": 10.137, "b": 5.954, "c": 5.983, "beta": 125.74}, "sites": [["Zn", "4c", 0.1253, 0, 0.8684], ["Ni", "2a", 0, 0.504, 0], ["V", "2b", 0, 0.4984, 0.5], ["V", "4c", 0.2485, 0.2563, 0.5005], ["O", "4c", 0.0071, 0.2751, 0.2668], ["O", "4c", 0.0109, 0.7312, 0.2722], ["O", "4c", 0.2349, 0.5071, 0.7251], ["O", "4c", 0.2482, 0.5055, 0.2801]], "relaxed_in": "r²SCAN+U (U = 2.4 eV on Ni and 1 eV on V)", "starting_structure": "a guess, made by putting other elements into another crystal's structure, and relaxing or resizing it with learned potentials"}, "ground_state": {"method": "r²SCAN+U", "program": "our DFT code", "energy_above_hull_meV_per_atom": 0, "magnetic_order": "antiferromagnetic"}, "notes_on_the_results": {"notes": ["By Löwdin's projections, V1's d orbitals hold 3.16 electrons, and dxy + dx²−y² − (dxz + dyz)/2 − dz² is −0.43, with z along the axis of Vzz; V2's d orbitals hold 3.28 electrons, and dxy + dx²−y² − (dxz + dyz)/2 − dz² is −0.54, with z along the axis of Vzz. These counts move charge from anions to cations, so they compare only between sites with like neighbours, and to about 0.03 electron. A positive imbalance makes Vzz more positive, but uneven p orbitals, which aren't counted, often outweigh it.", "Where the asymmetry is near 1, Vzz's sign and axis say little.", "The remaining notes are on the crystal's structure and ground state.", "The crystal's relaxation began in space group R-3m with 14 atoms in the primitive cell, and didn't keep that symmetry.", "The electrons with a U may settle in several states, and this is the lowest that a search found in this cell."]}, "run_times": {"this_property": ["Our DFT code, r²SCAN+U single point with electric field gradients (28 atoms, 150 k-points, spin-polarised): 1.9 min on 16 vCPUs (AMD EPYC).", "Our DFT code, r²SCAN+U single point (28 atoms, 150 k-points, spin-polarised): 2.5 min on 16 vCPUs (AMD EPYC).", "Together these used 71 vCPU-minutes."]}}